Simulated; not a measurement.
{"fragment": "cyclo[CH(O)CH2CHCHCHCH]", "formula": "C6H7O", "face": "Mo(110)", "about": "Part of a network of reactions for the thermal atomic layer deposition of Mo on itself. The slab was cut from the crystal at rev-vdW-DF2's lattice (a = 3.149 Å), and is 6.7 Å thick, with its lowest 50% of atoms held. In rev-vdW-DF2's tests of this slab with Cl, CO and an adatom, a finer k-mesh than the energies' moved an energy of adsorption by up to 0.03 eV (1.5%), a wider cell (where the site was the same) by 0.02 eV (0.8%), and more held layers by 0.02 eV (0.9%), where the percentages are of those energies' mean size. ", "method": "Plane-wave PAW DFT. rev-vdW-DF2 made the structures and vibrations, from starts that learned potentials proposed, and r²SCAN+rVV10, optB88-vdW and RPBE are single points on those structures. optB88-vdW is close kin to rev-vdW-DF2, so their agreement shows little, and RPBE has no dispersion, so it binds large fragments too weakly. A star marks what is adsorbed. Each fragment is alone in its cell on a clean face, where a film that grows is crowded and rough. Energies are electronic, with no zero-point energy unless they say so. The slab is Mo64, with its lowest 32 atoms held, in a cell of 1.12 nm² by 25 Å, with a dipole correction. Its k-mesh is 2×2 shifted for structures and 3×3 for energies, which are extrapolated from a Gaussian smearing of 0.2 eV. Each energy had a search for lower electronic states. rev-vdW-DF2's also tested for a magnet, and the other methods have spin only where it found one. Free molecules and solids were relaxed in rev-vdW-DF2 too, in cells and meshes of their own, and each method has one cutoff for them and the slab. Atoms count as bonded within 1.22 times the sum of their covalent radii plus 0.1 Å, and hollows of different stacking aren't told apart. Wavenumbers are with the slab held still, so by the reduced mass the stretch of a bond to one of its atoms is too low, by up to about half where that atom is much the lighter.", "search": "The learned potential PET-MAD relaxed 112 starts, which were made by docking it at random sites. It then tried 96 changes to the lowest. Another learned potential relaxed 144 more starts. DFT relaxed 5 of the proposed structures.", "known_errors": ["Against 9 binding energies of H, O and small molecules on Ru, Rh and Ir, derived from measurements, the mean absolute error was 0.33 eV (29% of the mean size) in rev-vdW-DF2, 0.49 (43%) in r²SCAN+rVV10, 0.33 (29%) in optB88-vdW and 0.29 (25%) in RPBE. In rev-vdW-DF2, all of them were too strong. RPBE's error is mostly that of NH₃ and two alkanes, which it binds too weakly or not at all. In rev-vdW-DF2, 7 differences between them of over 0.2 eV (0.61 on average) were 25% off, and 100% had the right sign. So rev-vdW-DF2 missed our pass mark (0.2 eV and 25%, with differences under 50% off and 85% right in sign). Trends between faces are barely tested. No measured case had a halogen, a precursor or a large ligand, or was on Mo or a compound.", "A random 75 early fragments were searched again, about three times as hard and from another seed. In rev-vdW-DF2 that found a state over 0.1 eV lower (3% of a mean formation energy) in 6 of them, by at most 0.8 eV. The larger ones among them had had about 50 to 65 starts on PET-MAD, where later ones have 112."], "first_starts_that_became_something_else_on_PET-MAD": {"cyclo[C(O)CH2CHCHCHCH]* + H*": 23, "[CH]1[CH][CH2][CH]2[O][CH]2[CH]1*": 5, "cyclo[CCHCH(O)CH2CHCH]* + H*": 2, "cyclo[CCHCH2CH(O)CHCH]* + H*": 2, "others": 7}, "formation_energy_eV": {"reaction": "H2O(g) + 6 CH4(g) → cyclo[CH(O)CH2CHCHCHCH]* + 9.5 H2(g)", "rev-vdW-DF2": 3.51, "r²SCAN+rVV10": 3.99, "optB88-vdW": 3.59, "RPBE": 6.35, "range": "2.84 eV, 65% of their mean size (0.48 eV without RPBE)", "signs": "agree"}, "in_rev-vdW-DF2": {"bonded": "O to 3 Mo; C to 2 Mo (×2); C to 1 Mo; C to 3 Mo; H to 1 Mo", "bonds_to_the_slab_Å": {"O1–Mo(s)": [2.15, 2.18, 2.2], "C4–Mo(s)": [2.38, 2.6], "C6–Mo(s)": [2.21], "C8–Mo(s)": [2.24, 2.58], "C10–Mo(s)": [2.39, 2.5, 2.69], "H11–Mo(s)": [2.16]}, "own_bonds_Å": {"O1–C2": 1.49, "C2–C4": 1.53, "C4–C6": 1.46, "C6–C8": 1.45, "C8–C10": 1.49, "C2–C12": 1.52, "C10–C12": 1.54}, "bader_charge_e": -1.61, "bader_charges_e": {"O1": -1.12, "C2": 0.41, "C4": -0.28, "C6": -0.18, "C8": -0.27, "C10": -0.34, "C12": 0.04}, "work_function_eV": {"clean": 4.84, "with_it": 3.93}, "d_band_centre_of_the_bonded_atoms_when_clean_eV": -0.21, "largest_move_of_a_slab_atom_Å": 0.19, "wavenumbers_cm-1": "106 149 182 233 282 306 332 412 422 475 502 565 633 737 750 769 802 810 865 894 904 970 995 1019 1062 1088 1136 1172 1230 1231 1278 1303 1319 1337 1412 2604 2793 2898 2948 2962 2968 3035", "poses_and_their_eV_above_it_on_the_structures_mesh": [["O to 3 Mo; C to 2 Mo (×2); C to 1 Mo; C to 3 Mo; H to 1 Mo", 0.0], ["O to 2 Mo; C to 2 Mo (×4); H to 1 Mo", 0.12], ["O to 2 Mo; C to 2 Mo (×2); C to 3 Mo; C to 1 Mo", 0.25], ["O to 2 Mo; C to 2 Mo (×2); C to 1 Mo (×2)", 0.31]], "structure_Å": "O1 0.00 0.00 1.40; C2 0.77 -0.42 2.59; H3 0.55 0.31 3.38; C4 2.24 -0.40 2.17; H5 2.77 0.52 2.46; C6 3.05 -1.61 2.29; H7 4.07 -1.59 2.69; C8 2.38 -2.86 2.00; H9 2.88 -3.81 2.30; C10 0.89 -2.82 1.94; H11 0.48 -3.85 2.15; C12 0.30 -1.82 2.95; H13 0.65 -2.07 3.97; H14 -0.80 -1.85 2.96; Mo(s) -1.35 1.01 0.07; Mo(s) -0.32 -1.69 0.06; Mo(s) 1.49 0.93 0.07; Mo(s) 2.50 -1.61 0.14; Mo(s) 3.35 -4.22 0.04; Mo(s) 0.51 -4.18 0.01"}, "run_times": ["a search for a fragment's poses with the learned potential PET-MAD (78 atoms): 400 s on 16 vCPUs (AMD EPYC).", "relaxations with a learned potential, and not DFT (78 atoms): 16 s on one shared H100.", "rev-vdW-DF2 relaxation of a slab, 6 runs (64 to 78 atoms): 29 to 234 s each on 16 vCPUs (AMD EPYC).", "rev-vdW-DF2 single point on a slab, with a search for lower electronic states, 3 runs (64 to 78 atoms): 20 to 362 s each on 16 vCPUs (AMD EPYC).", "r²SCAN+rVV10 single point on a slab, with a search for lower electronic states, 2 runs (64 to 78 atoms): 166 to 205 s each on 16 vCPUs (AMD EPYC).", "optB88-vdW single point on a slab, with a search for lower electronic states, 2 runs (64 to 78 atoms): 41 to 67 s each on 16 vCPUs (AMD EPYC).", "RPBE single point on a slab, with a search for lower electronic states, 2 runs (64 to 78 atoms): 45 to 66 s each on 16 vCPUs (AMD EPYC).", "rev-vdW-DF2 force constants of an adsorbate by finite differences in the DFT code, 3 runs (78 atoms): 626 to 700 s each on 16 vCPUs (AMD EPYC)."]}